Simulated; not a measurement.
{"formula": "Li3AlSb2", "space_group": "Ibam", "property": "Mössbauer parameters", "of": {"nucleus": "121Sb"}, "method": {"name": "r²SCAN", "program": "dft", "known_error": "In our tests its isomer shifts missed 16 measured ones by 0.5 mm/s on average, and its quadrupole couplings missed 83 measured ones of various elements, three of them Sb's, by 10% in the median."}, "notes": ["The parameters are for atoms at rest. Velocities are for the γ ray of 37.13 keV. The coupling is eQVzz, for the ground level's tabulated quadrupole moment Q of −543 mb (Stone, IAEA, INDC(NDS)-0833, 2021).", "The isomer shift is against InSb, from the density at the nucleus by a straight line that is fitted to the measured shifts of 16 sites. In our tests that line put InSb itself at +0.47 mm/s, and not at zero. How well it ranks similar crystals hasn't been tested.", "Spin–orbit coupling is left out, which can move the gradients at and beside Sb. In our tests it moved some heavy elements' by next to nothing, and Bi's in Bi₂Se₃ by over half.", "The remaining notes are on the crystal's structure and ground state.", "With spin–orbit coupling a gap in r²SCAN is usually too narrow, so it needn't be nearer the real one than the gap without."], "caution": "The crystal's structure or ground state is in some doubt; see the notes after the results.", "structure": {"cell": {"a": 5.871, "b": 13.9, "c": 6.467}, "sites": [["Li", "4a", 0, 0, 0.25], ["Li", "8j", 0.2392, 0.1755, 0], ["Al", "4b", 0.5, 0, 0.25], ["Sb", "8j", 0.2355, 0.3794, 0]], "relaxed_in": "r²SCAN", "starting_structure": "a calculated one, made by putting other elements into a structure from the Materials Project or the Crystallography Open Database and relaxing it with the learned potential PET-OMat"}, "values": {"sites": {"Sb": {"isomer_shift_mm_per_s": 0.99, "quadrupole_coupling_mm_per_s": 6.13, "Vzz_1e21_V_per_m2": -14.0, "asymmetry": 0.19, "Vzz_axis": "at 87° to its shortest bond (to Al)"}}}, "ground_state": {"method": "r²SCAN", "program": "dft", "energy_above_hull_meV_per_atom": 36, "magnetic_order": "none"}, "notes_on_the_results": {"notes": ["By Löwdin's projections, Sb's valence shell holds 1.59 s and 4.25 p electrons, of which the p orbital along the axis of Vzz holds 1.61 electrons, and the two across it 1.32 each on average. These counts move charge from anions to cations, so they compare only between sites with like neighbours, and to about 0.03 electron. In our tests such counts followed large changes of a gradient, but not always those of about 10%. In a few test crystals an s electron was worth about −19 mm/s of shift, and a p electron +1.", "The remaining notes are on the crystal's structure and ground state.", "The crystal lies 36 meV per atom above another structure of this formula, one from our own calculations in space group I-42d.", "In r²SCAN, a gap as narrow as this crystal's is often half the real one, or less."]}, "run_times": {"this_property": ["r²SCAN single point with electric field gradients (12 atoms, 147 k-points): 13 s on 4 vCPUs (Intel Xeon).", "r²SCAN single point (12 atoms, 147 k-points): 15 s on 4 vCPUs (Intel Xeon).", "Together these used 1.9 vCPU-minutes."]}}